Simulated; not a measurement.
{"formula": "HfCr3Pt12", "space_group": "P4/mmm", "property": "electric field gradients and quadrupole couplings", "method": {"name": "r²SCAN", "program": "dft", "known_error": "These runs use the DFT code's usual PAW data, as the ground state did."}, "notes": ["The gradients are for atoms at rest. Vzz is the tensor's principal value of largest size. A coupling is the size of eQVzz/h, for the isotope's tabulated quadrupole moment Q (Stone, IAEA, INDC(NDS)-0833, 2021). A site's number counts its element's sites in the structure's order.", "Spin–orbit coupling is left out, which can move the gradients at and beside Hf and Pt. In our tests it moved some heavy elements' by next to nothing, and Bi's in Bi₂Se₃ by over half.", "The gradients are those of the magnetic state, whose order, uneven filling of the orbitals or slight distortion can give a site a gradient or an asymmetry that the structure's symmetry forbids. Where it makes a site's atoms differ, the largest is given. An NQR line leaves out the hyperfine field of that order, which would split it.", "The remaining notes are on the crystal's structure and ground state.", "r²SCAN puts the magnetic metals Cr, Fe and Co too low in energy beside many of their compounds, so one that has been made can seem unstable, most of all where that element is among its competing phases.", "r²SCAN can give a metal moments that are too large, or that the real one lacks, and can choose the wrong order."], "caution": "Some of these results are doubtful; see the notes after them.", "values": {"sites": {"Hf": {"Vzz_1e21_V_per_m2": -2.25, "asymmetry": 0.0, "isotope": "177Hf", "quadrupole_coupling_size_MHz": 183, "highest_NQR_line_MHz": 39.2}, "Cr1": {"Vzz_1e21_V_per_m2": 0.27, "asymmetry": 0.0, "isotope": "53Cr", "quadrupole_coupling_size_MHz": 0.968, "highest_NQR_line_MHz": 0.484}, "Cr2": {"Vzz_1e21_V_per_m2": -0.96, "asymmetry": 0.0, "isotope": "53Cr", "quadrupole_coupling_size_MHz": 3.47, "highest_NQR_line_MHz": 1.73}, "Pt1": {"Vzz_1e21_V_per_m2": -10.2, "asymmetry": 0.0, "Vzz_axis": "along c"}, "Pt2": {"Vzz_1e21_V_per_m2": -2.78, "asymmetry": 0.0, "Vzz_axis": "along c"}, "Pt3": {"Vzz_1e21_V_per_m2": -2.99, "asymmetry": 0.0, "Vzz_axis": "along c"}, "Pt4": {"Vzz_1e21_V_per_m2": -4.1, "asymmetry": 0.46, "Vzz_axis": "at right angles to c"}, "Pt5": {"Vzz_1e21_V_per_m2": -3.69, "asymmetry": 0.19, "Vzz_axis": "at right angles to c"}}}, "structure": {"cell": {"a": 3.929, "c": 15.703}, "sites": [["Hf", "1a", 0, 0, 0], ["Cr", "1b", 0, 0, 0.5], ["Cr", "2g", 0, 0, 0.2565], ["Pt", "1c", 0.5, 0.5, 0], ["Pt", "1d", 0.5, 0.5, 0.5], ["Pt", "2h", 0.5, 0.5, 0.253], ["Pt", "4i", 0, 0.5, 0.1286], ["Pt", "4i", 0, 0.5, 0.3775]], "relaxed_in": "r²SCAN", "starting_structure": "a guess, made by putting other elements into another crystal's structure, and relaxing or resizing it with learned potentials"}, "ground_state": {"method": "r²SCAN", "program": "dft", "energy_above_hull_meV_per_atom": 4, "magnetic_order": "ferromagnetic", "kind_of_order_is_decided_in_this_method": false}, "notes_on_the_results": {"notes": ["At Pt2, a coarser mesh of k-points changes the gradient by 6%.", "By Löwdin's projections in the DFT code, Pt1's d orbitals hold 8.95 electrons, and dxy + dx²−y² − (dxz + dyz)/2 − dz² is +0.01, with z along the axis of Vzz; Pt4's d orbitals hold 8.96 electrons, and dxy + dx²−y² − (dxz + dyz)/2 − dz² is +0.05, with z along the axis of Vzz; Pt5's d orbitals hold 8.95 electrons, and dxy + dx²−y² − (dxz + dyz)/2 − dz² is +0.05, with z along the axis of Vzz. These counts move charge from anions to cations, so they compare only between sites with like neighbours, and to about 0.03 electron. A positive imbalance makes Vzz more positive, but uneven p orbitals, which aren't counted, often outweigh it.", "The gradient at Pt1, Pt2, Pt3, Pt4 and Pt5 is what is left of large parts that cancel.", "At Hf, Cr1 and Cr2, a coarser mesh of k-points may change the gradient by up to a quarter, or by 0.04 × 10²¹ V/m² where it is small.", "We haven't compared a gradient at Pt1, Pt2, Pt3, Pt4 and Pt5 with measurement, so the known error doesn't cover it.", "The remaining notes are on the crystal's structure and ground state.", "The magnetic order is undecided, since the lowest states are too close to rank with confidence."]}, "run_times": {"this_property": ["r²SCAN single point with electric field gradients (16 atoms, 768 k-points, spin-polarised): 2.2 min on 16 vCPUs (Intel Xeon).", "r²SCAN single point with electric field gradients on a coarser k-mesh as a check (16 atoms, 392 k-points, spin-polarised): 3.3 min on 4 vCPUs (Intel Xeon).", "r²SCAN single point (16 atoms, 1,152 k-points, spin-polarised): 2.4 min on 16 vCPUs (Intel Xeon).", "Together these used 87 vCPU-minutes."]}}